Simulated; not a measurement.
{"material": "amorphous B₅₈Si₂₅H₉C₈ at 1.872 g/cm³", "nominal_atomic_percent": {"B": 58.0, "C": 8.0, "H": 9.0, "Si": 25.0}, "how_its_cells_were_made": "Learned potentials (NEPs) cooled 6 melts of about 106 atoms (starting temperature 2300 to 2800 K) at 4.9 to 6.2 K/ps, at the stated density. Of several coolings of each, the amorphous one of lowest energy was annealed by the learned potential PET-MAD. The amorphous ones were 6 from NEP89. VASP, in r²SCAN+rVV10 without spin, then relaxed each glass's atoms at 0 K. Springs hindered gas molecules from forming while it was hot. The density is an input. So fast a quench leaves far more dangling bonds than a real film has, and the composition may really crystallise or unmix.", "cell": "Number 2 of 6. One cell's values scatter about the glass's.", "atoms_in_the_cell": {"B": 61, "C": 9, "H": 9, "Si": 26}, "structure": {"method": "A learned potential's quench, last relaxed in r²SCAN+rVV10 by our DFT code.", "cubic_cell_side_angstrom": 11.015, "positions_angstrom": {"B": [[3.96, 2.96, 0.58], [3.77, 8.7, 9.97], [0.39, 0.15, 10.69], [10.38, 8.57, 0.4], [6.59, 0.77, 1.76], [7.23, 1.2, 0.05], [7.86, 1.39, 4.56], [1.12, 6.64, 5.7], [1.95, 10.76, 10.69], [4.65, 2.67, 7.36], [1.77, 8.61, 2.6], [4.26, 1.91, 3.15], [7.54, 5.04, 4.55], [5.79, 3.05, 2.98], [6.22, 8.59, 8.52], [7.58, 0.32, 3.18], [7.87, 7.68, 8.35], [3.49, 7.62, 0.14], [6.7, 2.46, 1.26], [5.48, 8.72, 10.15], [6.9, 2.79, 4.31], [0.83, 9.32, 10.79], [0.04, 6.91, 6.94], [10.24, 9.91, 10.45], [0.84, 8.25, 1.23], [6.5, 7.46, 3.51], [4.03, 2.21, 8.87], [1.66, 6.54, 7.41], [5.85, 10.72, 3.1], [8.22, 8.0, 3.29], [8.1, 6.38, 5.66], [1.73, 6.9, 1.96], [10.69, 7.77, 5.38], [6.47, 6.44, 4.94], [9.28, 9.93, 0.77], [9.26, 7.3, 4.56], [6.71, 0.02, 4.67], [2.21, 9.44, 9.57], [3.4, 8.01, 1.96], [5.05, 0.69, 4.49], [7.5, 6.72, 2.25], [4.43, 8.28, 6.86], [8.17, 5.15, 2.91], [7.66, 2.1, 2.91], [9.22, 6.57, 2.86], [1.54, 9.67, 7.81], [3.72, 10.6, 10.18], [6.29, 1.57, 5.41], [7.54, 7.87, 4.91], [8.9, 1.68, 10.68], [9.2, 5.54, 4.4], [3.24, 6.47, 1.19], [4.25, 3.71, 3.83], [5.17, 1.95, 1.67], [9.89, 0.43, 0.19], [6.44, 5.64, 3.33], [3.82, 0.13, 3.69], [3.55, 1.5, 1.35], [3.63, 0.18, 5.52], [9.64, 3.2, 0.12], [7.06, 7.34, 0.71]], "C": [[3.21, 0.08, 0.64], [4.38, 0.56, 9.07], [8.19, 6.39, 7.26], [6.16, 8.64, 0.58], [6.3, 2.36, 8.08], [5.82, 1.66, 6.86], [5.33, 4.56, 2.94], [5.61, 9.32, 7.23], [3.51, 3.15, 10.04]], "H": [[1.37, 6.17, 2.85], [1.72, 1.66, 8.27], [2.87, 1.11, 5.71], [7.06, 3.15, 8.03], [8.9, 1.4, 5.14], [2.42, 3.01, 10.08], [7.24, 3.86, 5.08], [10.8, 3.12, 0.49], [3.64, 4.19, 9.72]], "Si": [[2.78, 9.48, 6.12], [5.0, 6.33, 6.33], [7.04, 9.52, 5.98], [7.8, 6.52, 10.09], [1.95, 4.87, 6.46], [2.82, 8.0, 8.15], [7.28, 10.15, 0.48], [9.77, 5.73, 7.97], [5.39, 8.8, 2.38], [1.03, 0.41, 8.64], [1.41, 8.41, 4.56], [4.8, 0.07, 7.26], [10.7, 5.04, 5.76], [4.07, 4.09, 5.9], [6.01, 1.32, 9.55], [10.47, 6.67, 1.14], [8.4, 3.54, 1.68], [9.64, 5.1, 10.34], [4.08, 4.74, 1.62], [9.65, 0.52, 9.07], [6.53, 6.15, 8.17], [2.49, 2.96, 2.42], [3.08, 10.03, 2.18], [8.74, 9.81, 2.62], [8.69, 9.56, 7.77], [10.83, 8.95, 7.06]]}}, "density": {"method": "It's an input.", "g_per_cm3": 1.87}, "pressure": {"method": "The static pressure at that density, in r²SCAN+rVV10 by our DFT code.", "known_error": "It was within 1.5 GPa of VASP's in 19 films. It depends on the quench, and isn't a prediction of a deposited film's stress.", "gpa": -4.3}, "thermal_conductivity": {"method": "Calculated by the harmonic theory of Allen and Feldman, in r²SCAN+rVV10 without spin, by our plane-wave PAW DFT code. That relaxed the cell's atoms again at its volume, to 0.003 eV/Å, and found its force constants by perturbation theory, at 500 eV and the k-point (¼, ¼, ¼). They were interpolated to 4×4×4 wavevectors. The long-ranged forces of the Born charges are left out in this cell, where the filled and empty levels at that k-point, which may be a defect's, lie within 0.5 eV, and the levels there are smeared by 0.05 eV. A mode's diffusivity sums its couplings to the others by the heat flux, and we gave that sum's delta function a Gaussian's standard deviation of 1.7 meV, which is four spacings of the lower half of the modes. The modes have Bose–Einstein statistics, and the structure is frozen at every temperature. Anharmonicity, the long free paths of sound waves, any electrons' heat and a film's interfaces are left out.", "known_error": "It failed its check, and can read far too low. For 17 films of silicon nitride, silicon and carbon at room temperature, it gave a median 0.7 of the measured value, and 0.4 to 1.0 for eight in ten. It told them apart no better than one constant does. Hydrogenated silicon came out at a third of the measured value, and a bulk diamond-like carbon at under a tenth. Three carbon films read 0.8 to 1.5 at room temperature, and 0.4 to 0.9 at 100 K.", "cautions": ["Some of these results are doubtful; see the notes after them."], "at_300_k_w_per_m_k": 0.713, "along_x_y_and_z_at_300_k_w_per_m_k": [0.672, 0.669, 0.798], "by_temperature_w_per_m_k": {"100 K": 0.329, "150 K": 0.482, "200 K": 0.589, "250 K": 0.662, "300 K": 0.713, "400 K": 0.776, "500 K": 0.811, "600 K": 0.831}, "notes_on_the_results": {"cautions": ["In this cell, halving or doubling the Gaussian changes the value at 100 K by 14%."]}}, "run_times": ["r²SCAN+rVV10 relaxation, perturbation theory and Allen–Feldman sums in our DFT code (105 atoms): 427 s on 16 vCPUs (AMD EPYC)."]}